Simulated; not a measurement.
{"material": "amorphous Si₇₃H₂₇ at 2.068 g/cm³", "nominal_atomic_percent": {"H": 27.0, "Si": 73.0}, "how_its_cells_were_made": "Learned potentials (NEPs) cooled 6 melts of about 126 atoms (starting temperature 2000 to 2400 K) at 4.5 to 21 K/ps, at the stated density. Of several coolings of each, the amorphous one of lowest energy was annealed by the learned potential PET-MAD. The amorphous ones were 6 from NEP89. VASP, in r²SCAN+rVV10 without spin, then relaxed each glass's atoms at 0 K. Springs hindered gas molecules from forming while it was hot. The density is an input. So fast a quench leaves far more dangling bonds than a real film has, and the composition may really crystallise or unmix.", "cells": 6, "density": {"method": "It's an input.", "g_per_cm3": 2.07}, "pressure": {"method": "The static pressure at that density, in r²SCAN+rVV10 by our DFT code.", "known_error": "It was within 1.5 GPa of VASP's in 19 films. It depends on the quench, and isn't a prediction of a deposited film's stress.", "gpa": 2.2}, "thermal_conductivity": {"method": "Calculated by the harmonic theory of Allen and Feldman, in r²SCAN+rVV10 without spin, by our plane-wave PAW DFT code. That relaxed each cell's atoms again at its volume, to 0.003 eV/Å, and found its force constants by perturbation theory, at 500 eV and the k-point (¼, ¼, ¼). They were interpolated to 4×4×4 wavevectors, with the long-ranged forces of the Born charges. Those forces are left out in cells 1, 2, 4 and 5, where the filled and empty levels at that k-point, which may be a defect's, lie within 0.5 eV, and the levels there are smeared by 0.05 eV. A mode's diffusivity sums its couplings to the others by the heat flux, and we gave that sum's delta function a Gaussian's standard deviation of 1 to 1.1 meV, which is four spacings of the lower half of the modes. The modes have Bose–Einstein statistics, and the structure is frozen at every temperature. Anharmonicity, the long free paths of sound waves, any electrons' heat and a film's interfaces are left out.", "known_error": "It failed its check, and can read far too low. For 17 films of silicon nitride, silicon and carbon at room temperature, it gave a median 0.7 of the measured value, and 0.4 to 1.0 for eight in ten. It told them apart no better than one constant does. Hydrogenated silicon came out at a third of the measured value, and a bulk diamond-like carbon at under a tenth. Three carbon films read 0.8 to 1.5 at room temperature, and 0.4 to 0.9 at 100 K.", "numerical_tests": "In tests on ten networks' cells, more k-points moved the value at 300 K by 1% or less, and the Born charges' forces by up to 3%. Twice the atoms raised silicon's by 11%. VASP's force constants, with our own sum, agreed within about 1% in one cell.", "cautions": ["Some of these results are doubtful; see the notes after them."], "at_300_k_w_per_m_k": 0.552, "its_standard_error_over_the_cells": 0.01, "by_cell_at_300_k_w_per_m_k": {"1": 0.536, "2": 0.54, "3": 0.557, "4": 0.522, "5": 0.555, "6": 0.599}, "thermal_diffusivity_at_300_k_mm2_per_s": 0.324, "by_temperature_w_per_m_k": {"100 K": 0.34, "150 K": 0.436, "200 K": 0.493, "250 K": 0.529, "300 K": 0.552, "400 K": 0.577, "500 K": 0.591, "600 K": 0.598}, "notes_on_the_results": {"cautions": ["In cells 3, 4 and 6, halving or doubling the Gaussian changes the value at 100 K by 10 to 12%."]}}, "minimum_thermal_conductivity": {"method": "Cahill and Pohl's formula, for comparison, with the speeds of sound from Voigt's averages of VASP's r²SCAN+rVV10 elastic constants. For those a learned potential proposed how the ions follow a strain.", "known_error": "For 17 films, the value at 300 K was a median 0.75 of the measured one, and 0.55 to 1.5 for eight in ten. It told them apart no better than one constant does.", "longitudinal_and_transverse_speeds_km_per_s": [6.68, 3.81], "at_300_k_w_per_m_k": 1.0, "at_high_temperature_w_per_m_k": 1.2}, "thermodynamics": {"method": "Our harmonic sums over the same r²SCAN+rVV10 modes of our DFT code, at constant volume.", "known_error": "They weren't checked against measurements. They leave out anharmonicity, expansion, the glass transition and the configurational entropy.", "heat_capacity_j_per_g_k": {"100 K": 0.318, "150 K": 0.493, "200 K": 0.637, "250 K": 0.744, "300 K": 0.822, "400 K": 0.922, "500 K": 0.983, "600 K": 1.02}, "vibrational_entropy_at_300_k_j_per_k_and_mole_of_atoms": 17.0, "zero_point_energy_mev_per_atom": 99.1}, "vibrations": {"method": "Our sums over the same harmonic r²SCAN+rVV10 modes and Allen–Feldman diffusivities of our DFT code, with the cells pooled. A participation ratio is 1 where all atoms share a mode's energy equally.", "known_error": "They weren't checked against measurements. In four cells of various glasses, VASP's wavenumbers agreed within about 5 cm⁻¹ (root mean square). So small a cell describes the lowest band poorly, and overstates a localised mode's participation ratio.", "columns": ["per cent of the modes", "their mean diffusivity in mm²/s", "per cent of the conductivity at 300 K", "their mean participation ratio at Γ", "per cent of the infrared intensity at Γ, by the Born charges of cells 3 and 6"], "by_wavenumber_per_cm": {"0 to 100": [5.2, 0.969, 22.5, 0.36, 0.3], "100 to 200": [21.7, 0.468, 43.8, 0.43, 2.2], "200 to 300": [8.4, 0.374, 12.5, 0.31, 1.2], "300 to 400": [11.7, 0.266, 11.1, 0.36, 1.2], "400 to 500": [20.1, 0.122, 7.7, 0.3, 3.1], "500 to 600": [11.6, 0.048, 1.5, 0.13, 11.5], "600 to 700": [7.9, 0.043, 0.7, 0.06, 29.6], "700 to 800": [2.1, 0.015, 0.1, 0.03, 7.4], "800 to 900": [1.6, 0.004, 0.0, 0.02, 4.4], "900 to 1000": [0.6, 0.003, 0.0, 0.03, 0.9], "1700 to 1800": [0.1, 0.001, 0.0, 0.01, 2.1], "1900 to 2000": [0.1, 0.001, 0.0, 0.01, 2.1], "2000 to 2100": [0.6, 0.0, 0.0, 0.01, 1.9], "2100 to 2200": [6.4, 0.004, 0.0, 0.02, 16.0], "2200 to 2300": [1.8, 0.004, 0.0, 0.01, 2.1]}}, "run_times": ["r²SCAN+rVV10 relaxation, perturbation theory and Allen–Feldman sums in our DFT code, 4 runs (125 to 126 atoms): 1,851 to 2,170 s each on 16 vCPUs (AMD EPYC).", "r²SCAN+rVV10 relaxation, perturbation theory with a field and Allen–Feldman sums in our DFT code, 2 runs (126 atoms): 1,931 to 2,190 s each on 16 vCPUs (AMD EPYC)."]}